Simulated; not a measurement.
{"material": "amorphous Si₇₅Y₂₅ oxide", "nominal_atomic_percent": {"O": 65.22, "Si": 26.09, "Y": 8.7}, "how_its_cells_were_made": "The learned potential PET-MAD-S 1.6 cooled 6 melts of about 100 atoms (starting temperature 3800 to 4400 K) at 83 to 96 K/ps, with its pressure corrected to DFT's, to 45% of their starting temperature, and then to 300 K in a few ps. VASP, in r²SCAN+rVV10 without spin, then relaxed each glass's atoms and volume at 0 K. Springs kept the hot anions from pairing. So fast a quench leaves more disorder than a real glass has, and the composition may really crystallise or unmix.", "cell": "Number 3 of 6. One cell's values scatter about the glass's.", "atoms_in_the_cell": {"O": 64, "Si": 26, "Y": 8}, "structure": {"method": "A learned potential's quench, last relaxed in r²SCAN+rVV10 by our DFT code.", "cubic_cell_side_angstrom": 11.118, "positions_angstrom": {"O": [[4.9, 5.17, 11.04], [7.24, 4.95, 6.91], [1.9, 1.18, 7.43], [6.39, 9.78, 4.89], [4.73, 10.93, 3.22], [0.93, 7.86, 5.65], [9.35, 8.72, 9.2], [6.68, 0.08, 10.17], [6.69, 1.22, 4.16], [7.95, 3.11, 5.37], [5.51, 4.04, 4.95], [2.31, 1.4, 0.14], [6.3, 9.04, 0.52], [5.28, 2.95, 1.37], [9.25, 10.79, 10.92], [8.8, 4.15, 8.81], [1.21, 3.69, 7.05], [3.76, 8.36, 3.04], [9.13, 1.93, 3.38], [7.37, 5.6, 4.37], [0.79, 8.16, 9.9], [8.95, 6.68, 7.83], [2.12, 8.52, 1.01], [3.46, 2.76, 3.81], [6.75, 7.75, 9.04], [9.4, 4.23, 0.25], [1.85, 9.66, 7.96], [8.64, 6.51, 10.42], [0.54, 2.93, 10.14], [5.06, 7.43, 5.4], [10.06, 6.82, 4.14], [10.4, 6.55, 1.17], [2.59, 6.22, 10.36], [4.69, 9.35, 9.68], [8.72, 1.96, 10.33], [8.69, 8.44, 1.58], [5.63, 9.29, 7.28], [0.36, 10.6, 1.37], [3.63, 3.0, 6.5], [6.68, 5.19, 1.85], [0.01, 9.12, 3.49], [9.95, 4.7, 6.54], [2.28, 10.57, 3.17], [10.78, 10.75, 7.2], [3.41, 6.18, 1.75], [11.06, 3.02, 4.81], [3.8, 9.64, 5.31], [7.22, 10.42, 2.5], [4.2, 7.24, 8.1], [6.92, 3.79, 10.62], [4.35, 10.94, 0.46], [2.93, 2.99, 9.05], [0.02, 5.66, 9.9], [0.12, 0.55, 3.92], [3.34, 5.24, 4.97], [0.25, 2.43, 2.11], [1.5, 7.05, 3.24], [0.71, 0.06, 9.63], [8.51, 0.37, 8.32], [1.4, 6.64, 7.97], [2.67, 3.89, 0.46], [10.2, 2.16, 7.21], [6.64, 7.77, 2.84], [8.74, 0.61, 5.69]], "Si": [[5.55, 10.21, 10.82], [2.43, 2.72, 7.52], [2.08, 2.81, 10.45], [10.77, 2.06, 3.52], [5.99, 4.25, 0.74], [0.64, 10.49, 2.97], [7.19, 8.91, 1.86], [1.27, 6.64, 9.57], [8.15, 1.71, 4.64], [5.28, 8.98, 5.75], [1.09, 11.06, 8.06], [6.29, 10.86, 3.71], [7.02, 4.43, 5.39], [9.98, 5.72, 11.01], [3.38, 5.34, 0.32], [8.43, 3.55, 10.25], [5.29, 8.29, 8.52], [9.52, 0.71, 7.11], [3.87, 3.7, 5.03], [8.33, 7.48, 9.14], [0.29, 7.65, 4.17], [10.89, 3.38, 6.38], [2.58, 7.55, 2.17], [3.59, 9.85, 3.71], [8.25, 0.42, 9.93], [8.73, 5.09, 7.51]], "Y": [[3.71, 1.74, 1.92], [2.46, 10.06, 10.59], [8.59, 6.41, 2.66], [10.86, 1.39, 0.25], [2.93, 6.88, 6.37], [5.33, 6.18, 3.55], [11.11, 8.37, 7.65], [10.33, 8.9, 0.27]]}}, "density": {"method": "The volume that VASP's r²SCAN+rVV10 gave after the learned potential's quench.", "known_error": "It was 4% from the measured density (root mean square) in 45 oxide glasses and dense films.", "g_per_cm3": 2.98}, "thermal_conductivity": {"method": "Calculated by the harmonic theory of Allen and Feldman, in r²SCAN+rVV10 without spin, by our plane-wave PAW DFT code. That relaxed the cell's atoms again at its volume, to 0.003 eV/Å, and found its force constants by perturbation theory, at 500 eV and Γ. They were interpolated to 4×4×4 wavevectors, with the long-ranged forces of the Born charges. A mode's diffusivity sums its couplings to the others by the heat flux, and we gave that sum's delta function a Gaussian's standard deviation of 1.4 meV, which is four spacings of the lower half of the modes. The modes have Bose–Einstein statistics, and the structure is frozen at every temperature. Anharmonicity, the long free paths of sound waves, any electrons' heat and a film's interfaces are left out.", "known_error": "It usually reads low, and it failed its check on films. For about 55 bulk oxide glasses at room temperature, it gave a median 0.8 of the measured value, and 0.65 to 1.1 for eight in ten. About a quarter of those were measured as diffusivities, which we multiplied by our own heat capacities. For 19 oxide and nitride films the median was 0.8 too, but that range was 0.5 to 1.6, and it predicted the changes between one laboratory's films no better than assuming none. In–Zn and In–Ga–Zn oxides read 0.45 to 0.75, and no oxide of Hf or Zr could be checked. Other temperatures are nearly unchecked, and the cold values can be much lower still, as Si₃N₄'s was at 100 K.", "cautions": ["Some of these results are doubtful; see the notes after them."], "at_300_k_w_per_m_k": 0.769, "along_x_y_and_z_at_300_k_w_per_m_k": [0.803, 0.701, 0.803], "by_temperature_w_per_m_k": {"100 K": 0.414, "150 K": 0.553, "200 K": 0.648, "250 K": 0.717, "300 K": 0.769, "400 K": 0.842, "500 K": 0.889, "600 K": 0.92}, "notes_on_the_results": {"cautions": ["In this cell, some interpolated modes away from Γ are imaginary, and are left out."]}}, "dielectric_response": {"method": "Perturbation theory in r²SCAN+rVV10 by our DFT code, on a shifted 2×2×2 mesh, with the ions' part from the harmonic modes at Γ. One soft mode can dominate that part in a cell.", "known_error": "These weren't themselves checked against measurements. In 356 oxide cells both constants were a median 2% above those of a method in VASP, whose static constant erred by about 25% against measured oxides. That one was 1.6 to 1.8 times too high for five of nine films with much La or Zr, and only 0.4 to 0.6 of the four highest measured constants, those of Nb₂O₅, SrTa₂O₆, LaLuO₃ and a bismuth borate.", "electronic_dielectric_constant": 2.55, "static_dielectric_constant": 7.43, "mean_born_charges_e": {"O": -1.75, "Si": 3.22, "Y": 3.56}}, "run_times": ["r²SCAN+rVV10 relaxation, perturbation theory with a field and Allen–Feldman sums in our DFT code (98 atoms): 590 s on 16 vCPUs (AMD EPYC)."]}